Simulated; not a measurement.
{"formula": "Ni2Ge3O8", "space_group": "C2/m", "property": "band gap", "method": {"name": "HSE06, without phonons or spin–orbit coupling", "program": "dft", "known_error": "In our tests on 44 magnetic insulators of 3d metals, HSE06 missed the measured gap, mostly an edge of absorption, by 0.7 eV on average, and was usually too wide."}, "notes": ["Whether the gap is direct is judged in the zone of the magnetic cell, which is twice as large as the crystal's primitive cell and folds its bands.", "Excitations within a partly filled d shell can absorb light far below this gap.", "The remaining notes are on the crystal's structure and ground state.", "r²SCAN+U can choose the wrong magnetic order, or give one to a crystal that really has none."], "values": {"band_gap_eV": 4.19, "gap_type": "direct", "least_direct_gap_eV": 4.19, "sizes_of_the_largest_moments_within_atomic_spheres_μB": {"Ni": 1.7}}, "structure": {"cell": {"a": 9.603, "b": 5.705, "c": 4.893, "beta": 97.6}, "sites": [["Ni", "4i", 0.2898, 0, 0.9388], ["Ge", "2a", 0, 0, 0], ["Ge", "4h", 0, 0.2592, 0.5], ["O", "4i", 0.1002, 0, 0.3523], ["O", "4i", 0.3939, 0, 0.6176], ["O", "8j", 0.1152, 0.2269, 0.853]], "relaxed_in": "r²SCAN+U (U = 2.4 eV on Ni)", "starting_structure": "a calculated one from the Alexandria database"}, "ground_state": {"method": "r²SCAN+U", "program": "dft", "energy_above_hull_meV_per_atom": 78, "band_gap_eV": 3.07, "magnetic_order": "antiferromagnetic"}, "run_times": {"this_property": ["HSE06 single point (26 atoms, 24 k-points, spin-polarised): 40 s on 16 vCPUs (AMD EPYC)."]}}